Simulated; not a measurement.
{"material": "amorphous NbTbO₄ on GaN", "family": "amorphous insulators on GaN and silicon carbide", "design": {"channel": "GaN", "host": "Nb", "guest": "Tb", "share": 0.5, "nitrogen": 0}, "what": "one cell of amorphous NbTbO₄", "formula": "Nb16Tb16O64", "method": "Quenched from the melt with the learned potential PET-MAD, which also gave the vibrations, and relaxed with its cell in r²SCAN (our DFT code). The gap with vibrations is from one snapshot, so its difference from the gap at rest is noisy. A gap is at Γ. It passes over one filled level for every 20 anions, and up to as many empty ones that are spread over fewer than ten atoms. The number of empty levels that are passed over is 0 in r²SCAN, 0 in HSE06, and in dielectric-dependent PBE0 0 at rest and 2 in the snapshot. So those four gaps may not all end on the same level. With no empty level passed over in each, and the same filled ones, the gaps would be 3.63, 4.70, 5.36 and 4.91 eV. Our DFT code is version 0.2.0, and VASP is version 6.6.1, in our patched build r10. PET-MAD gives forces in two ways, as the gradient of its energy and by a quicker direct prediction, which needn't agree with it. This cell was quenched with the gradient, and the glasses in the method's own check against measurements with the direct forces. The optical permittivity is from r²SCAN in VASP.", "check_against_measurements": {"summary": "Barriers for holes were compared with 18 photoemission values from three groups, mostly of simple oxides on GaN. A change of insulator within one group's values was 0.63 eV off, against 1.03 eV for predicting no change, but among the metal oxides alone it was hardly better than predicting no change. Barriers for electrons failed the same check (1.6 eV off, no better than no change), and oxynitrides, the interface's own dipole and the other properties are unchecked.", "properties": {"barrier for holes": {"bar": "missed, with an error in a change of 0.63 eV, where 0.5 was allowed and predicting no change gives 1.03", "least_change_taken_as_resolved": "0.65 eV"}}, "failed": {"barrier for electrons": "an error in a change of 1.63 eV, against a bar of 0.50 and 1.60 for predicting no change"}}, "known_limit": "Against 12 measured cases on GaN and SiC, ten of this method's conduction edges were within about 0.8 eV, as often high as low. MgO's was about 3 eV too low, and that of an oxide of Al and Ti 1.5 eV too high. So a change in the barrier for electrons between insulators was no better than predicting none. Where our DFT code holds a lanthanide's 4f shell in the core, it uses pslibrary's PAW files with an added f projector. That projector was set by agreement with VASP, so a repeat in VASP isn't wholly independent.", "caveats": ["The learned potential treated Tb as Y. DFT has Tb with its 4f shell in the core, so the edges leave out any 4f levels.", "By our own rule, a cell is partly crystallised if its cations' strongest Bragg peak is over half a perfect crystal's. Glassy ones have 0.15 to 0.4 of it, and some lie between.", "The hybrid's gaps of these glasses can miss those of real films by about 2 eV either way. Silica's is 9.9 eV against a measured 8.9 (Afanas'ev and Stesmans, 2000), and MgO's barriers on GaN are 2.3 eV for holes and 0.1 for electrons, against a measured 1.2 and 2.8 (Supardan and colleagues, 2019)."], "quench_ps": 13.8, "partly_crystallised": false, "density_g_cm3": 6.061, "optical_permittivity_zz": 4.194, "gap_ev": {"r2scan": 3.627, "hse06": 4.695, "dielectric_dependent_pbe0": 5.356, "dielectric_dependent_pbe0_with_vibrations": 5.27}, "cations": {"Nb": {"anions_around": 5.438, "median_bond_angstrom": 1.949}, "Tb": {"anions_around": 7.125, "median_bond_angstrom": 2.341}}, "largest_force_left_ev_angstrom": 0.047, "structure_from_learned_potential": {"lattice_angstrom": [[11.157, 0.0, 0.0], [0.0, 11.157, 0.0], [0.0, 0.0, 11.157]], "sites_fractional": [["Nb", 0.6047, 0.5397, 0.0966], ["O", 0.2168, 0.3061, 0.152], ["Nb", 0.0154, 0.4695, 0.844], ["O", 0.495, 0.1609, 0.923], ["O", 0.5836, 0.9622, 0.2059], ["O", 0.2491, 0.3685, 0.5], ["Nb", 0.4531, 0.9924, 0.3079], ["Nb", 0.349, 0.1706, 0.8471], ["Tb", 0.7529, 0.6897, 0.8148], ["Nb", 0.0585, 0.0451, 0.3767], ["Tb", 0.7402, 0.9986, 0.7208], ["Tb", 0.063, 0.2214, 0.0627], ["Tb", 0.2779, 0.838, 0.5025], ["O", 0.7148, 0.2803, 0.346], ["O", 0.0593, 0.8886, 0.0237], ["O", 0.6054, 0.6028, 0.7014], ["O", 0.0871, 0.0687, 0.2024], ["O", 0.4164, 0.6039, 0.1305], ["Nb", 0.6841, 0.4263, 0.3996], ["O", 0.363, 0.8551, 0.3006], ["O", 0.7443, 0.4387, 0.1104], ["O", 0.6504, 0.5728, 0.9335], ["O", 0.3489, 0.843, 0.0076], ["O", 0.7046, 0.9144, 0.4047], ["O", 0.6616, 0.166, 0.6224], ["O", 0.5, 0.4113, 0.0258], ["Nb", 0.8951, 0.4765, 0.1767], ["O", 0.0861, 0.9792, 0.5431], ["O", 0.3801, 0.5098, 0.6662], ["Tb", 0.1059, 0.0329, 0.7372], ["O", 0.1421, 0.4716, 0.7128], ["O", 0.8995, 0.0622, 0.3768], ["O", 0.8424, 0.7947, 0.9709], ["O", 0.3991, 0.7535, 0.6505], ["O", 0.6221, 0.1916, 0.1241], ["Nb", 0.9208, 0.9653, 0.9668], ["O", 0.3813, 0.0069, 0.4818], ["O", 0.8194, 0.5048, 0.3341], ["O", 0.9238, 0.9279, 0.7847], ["O", 0.2607, 0.1577, 0.9852], ["Tb", 0.6724, 0.8635, 0.0576], ["O", 0.5811, 0.4808, 0.2641], ["O", 0.6399, 0.6573, 0.4636], ["O", 0.1311, 0.8803, 0.3363], ["Nb", 0.702, 0.2128, 0.9793], ["O", 0.7781, 0.8093, 0.6361], ["O", 0.1725, 0.6158, 0.927], ["Nb", 0.5041, 0.1041, 0.5678], ["O", 0.3957, 0.6509, 0.8744], ["O", 0.5206, 0.4637, 0.482], ["Tb", 0.2368, 0.649, 0.733], ["O", 0.5433, 0.9749, 0.6682], ["O", 0.5587, 0.1107, 0.4], ["O", 0.1253, 0.2013, 0.3957], ["O", 0.9153, 0.7413, 0.4427], ["O", 0.7374, 0.0613, 0.9076], ["O", 0.189, 0.5078, 0.3159], ["Nb", 0.2, 0.3378, 0.3164], ["O", 0.0895, 0.3466, 0.914], ["O", 0.9623, 0.6483, 0.7874], ["O", 0.1422, 0.695, 0.534], ["O", 0.1894, 0.2149, 0.7146], ["Tb", 0.4397, 0.86, 0.8091], ["O", 0.3692, 0.3314, 0.3027], ["Tb", 0.0142, 0.698, 0.017], ["Tb", 0.2146, 0.9265, 0.154], ["Tb", 0.4101, 0.2515, 0.1127], ["O", 0.9993, 0.3556, 0.2158], ["Nb", 0.3102, 0.6802, 0.0249], ["O", 0.4134, 0.2199, 0.6414], ["O", 0.1852, 0.7198, 0.1433], ["Nb", 0.4929, 0.6097, 0.5725], ["O", 0.8522, 0.243, 0.0265], ["Nb", 0.2622, 0.3553, 0.6604], ["Nb", 0.7754, 0.2896, 0.6896], ["O", 0.672, 0.3145, 0.8307], ["O", 0.3527, 0.3455, 0.8236], ["Tb", 0.5088, 0.4717, 0.8329], ["O", 0.3552, 0.0781, 0.2078], ["O", 0.8264, 0.9908, 0.11], ["O", 0.8881, 0.4039, 0.7628], ["O", 0.1661, 0.8343, 0.7289], ["O", 0.9583, 0.633, 0.1976], ["O", 0.6469, 0.6939, 0.1438], ["Tb", 0.0851, 0.683, 0.3404], ["O", 0.019, 0.092, 0.9177], ["O", 0.7494, 0.3955, 0.5614], ["O", 0.6271, 0.8408, 0.8628], ["Tb", 0.3992, 0.5287, 0.3187], ["Tb", 0.7289, 0.0896, 0.28], ["Nb", 0.7546, 0.777, 0.4704], ["O", 0.3158, 0.0186, 0.7783], ["O", 0.9409, 0.5128, 0.9993], ["O", 0.3853, 0.6676, 0.4476], ["O", 0.8781, 0.163, 0.6938], ["Tb", 0.9974, 0.7845, 0.6389]]}, "structure_after_r2scan": {"lattice_angstrom": [[11.116, 0.417, 0.207], [0.417, 11.21, 0.207], [0.207, 0.207, 11.133]], "sites_fractional": [["Nb", 0.5982, 0.5597, 0.1021], ["O", 0.2081, 0.3085, 0.1384], ["Nb", 0.0045, 0.4693, 0.8334], ["O", 0.4866, 0.1315, 0.9128], ["O", 0.6085, 0.9261, 0.2508], ["O", 0.2656, 0.3835, 0.4931], ["Nb", 0.4576, 0.9819, 0.3151], ["Nb", 0.3394, 0.1616, 0.8447], ["Tb", 0.7462, 0.686, 0.8352], ["Nb", 0.0618, 0.053, 0.3768], ["Tb", 0.7307, 0.9917, 0.7309], ["Tb", 0.0502, 0.2241, 0.0618], ["Tb", 0.2754, 0.8377, 0.4996], ["O", 0.7215, 0.2809, 0.3229], ["O", 0.0597, 0.8946, 0.0223], ["O", 0.609, 0.596, 0.7026], ["O", 0.0934, 0.0786, 0.2032], ["O", 0.4135, 0.5661, 0.1198], ["Nb", 0.6947, 0.4222, 0.3896], ["O", 0.3641, 0.8536, 0.3048], ["O", 0.7498, 0.4675, 0.1235], ["O", 0.637, 0.5577, 0.9352], ["O", 0.3513, 0.8343, 0.005], ["O", 0.7081, 0.9536, 0.4676], ["O", 0.6696, 0.1612, 0.6171], ["O", 0.5469, 0.3517, 0.0174], ["Nb", 0.8997, 0.4929, 0.1777], ["O", 0.0967, 0.9826, 0.5396], ["O", 0.3869, 0.5046, 0.6669], ["Tb", 0.0991, 0.0439, 0.7306], ["O", 0.1426, 0.4765, 0.7124], ["O", 0.9024, 0.0729, 0.3816], ["O", 0.8359, 0.8096, 0.9705], ["O", 0.4011, 0.7515, 0.6471], ["O", 0.6086, 0.1352, 0.1189], ["Nb", 0.9177, 0.976, 0.9655], ["O", 0.3996, 0.992, 0.4851], ["O", 0.8214, 0.5156, 0.3397], ["O", 0.9281, 0.9358, 0.7843], ["O", 0.2499, 0.1471, 0.9857], ["Tb", 0.6632, 0.9069, 0.0524], ["O", 0.5783, 0.4942, 0.2694], ["O", 0.6259, 0.6945, 0.4709], ["O", 0.1295, 0.8846, 0.3345], ["Nb", 0.6778, 0.2205, 0.9868], ["O", 0.7792, 0.797, 0.6568], ["O", 0.1824, 0.6183, 0.9334], ["Nb", 0.5192, 0.1044, 0.5589], ["O", 0.3998, 0.6474, 0.8706], ["O", 0.5413, 0.4629, 0.4882], ["Tb", 0.2394, 0.6466, 0.7358], ["O", 0.5413, 0.9757, 0.6711], ["O", 0.5458, 0.1234, 0.386], ["O", 0.1275, 0.2066, 0.3975], ["O", 0.9075, 0.7599, 0.4437], ["O", 0.7385, 0.0624, 0.9108], ["O", 0.1796, 0.5056, 0.3101], ["Nb", 0.1892, 0.3372, 0.3017], ["O", 0.084, 0.348, 0.9105], ["O", 0.9666, 0.6513, 0.7951], ["O", 0.1399, 0.6982, 0.5354], ["O", 0.1923, 0.2245, 0.709], ["Tb", 0.434, 0.8565, 0.806], ["O", 0.3609, 0.3148, 0.288], ["Tb", 0.0146, 0.7058, 0.0119], ["Tb", 0.2214, 0.9264, 0.1505], ["Tb", 0.4015, 0.2353, 0.1049], ["O", 0.9989, 0.3596, 0.2184], ["Nb", 0.3112, 0.6733, 0.0241], ["O", 0.4163, 0.2179, 0.6295], ["O", 0.1897, 0.7209, 0.1472], ["Nb", 0.5001, 0.6145, 0.573], ["O", 0.822, 0.2514, 0.0381], ["Nb", 0.2715, 0.3584, 0.6547], ["Nb", 0.7863, 0.2824, 0.6809], ["O", 0.6689, 0.301, 0.8127], ["O", 0.3542, 0.3358, 0.8252], ["Tb", 0.5143, 0.4557, 0.83], ["O", 0.3674, 0.0623, 0.1958], ["O", 0.8303, 0.994, 0.1175], ["O", 0.8788, 0.4067, 0.7593], ["O", 0.1651, 0.8344, 0.7309], ["O", 0.9594, 0.6441, 0.1961], ["O", 0.6286, 0.7127, 0.1162], ["Tb", 0.083, 0.6914, 0.3416], ["O", 0.0071, 0.104, 0.9151], ["O", 0.77, 0.3792, 0.5434], ["O", 0.6226, 0.847, 0.8645], ["Tb", 0.3922, 0.4996, 0.3446], ["Tb", 0.7298, 0.0851, 0.2868], ["Nb", 0.7485, 0.7962, 0.4911], ["O", 0.3042, 0.0174, 0.7743], ["O", 0.9397, 0.5231, 0.9972], ["O", 0.3794, 0.6564, 0.4503], ["O", 0.9005, 0.161, 0.6839], ["Tb", 0.9969, 0.7932, 0.6453]]}, "run_times": ["r²SCAN and HSE06 on the channel's crystal in our DFT code (4 atoms): 11 s on 16 vCPUs (Intel Xeon).", "melt and quench of the insulator on the channel with PET-MAD, 10 runs (279 atoms): 774 to 1,708 s each on 16 vCPUs (AMD EPYC).", "r²SCAN relaxation of the stack in our DFT code, 10 runs (369 atoms): 522 to 1,020 s each on 16 vCPUs (Intel Xeon).", "melt, quench and vibrations of the glass with PET-MAD, on its energy's gradient, 6 runs (96 atoms): 2,737 to 3,184 s each on 4 vCPUs (AMD EPYC).", "r²SCAN relaxation of the glass in our DFT code, 6 runs (96 atoms): 169 to 529 s each on 16 vCPUs (AMD EPYC, Intel Xeon).", "levels of the glass in our DFT code, once with HSE06 and twice with dielectric-dependent PBE0, 6 runs (96 atoms): 212 to 301 s each on 16 vCPUs (AMD EPYC)."]}